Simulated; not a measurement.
{"formula": "ZrO2", "space_group": "Fm-3m", "property": "core-level shift in X-ray photoemission", "of": {"line": "O 1s", "reference": "IrO₂, in space group 136"}, "method": {"name": "r²SCAN without spin–orbit coupling, with a core electron taken out of one atom in a supercell of 48 atoms, and the valence electrons relaxed (ΔSCF). Our own script subtracts the reference crystal's result", "program": "VASP 6.6.1, with our DFT code and pydefect 0.10.1 for a charged supercell's images", "known_error": "In our tests on 16 lines of oxides with a gap, 11 shifts were 0.4 to 1.5 eV above the measured ones, by 1.1 on average, and the others, which were Ti's and those of the narrow-gap Bi₂O₂Se, were up to 0.8 below them."}, "notes": ["The hole leaves the supercell charged. The screening part includes a correction of +0.48 eV for its periodic images, with the electrons' permittivity of 5.3 that our DFT code gives in r²SCAN.", "Counted from the valence band's top, as the known error's measurements of such crystals are too, a shift tells as much of that top as of the atom's charge. Counted from the Fermi level, as most spectra are, the line would lie higher by up to that top's real distance from the conduction band. The top is r²SCAN's, whose error differs between kinds of state, so a small shift between two crystals with unlike tops may be the functional's.", "A positive shift is a higher binding energy than the reference's. The initial-state part is from the level's depth in the ground state, and the screening part is positive where the hole is screened less well than in the reference. Satellites, vibrations and surfaces are left out.", "The level's depth is from the crystal's own cell, and the screening part from two runs of the supercell with the same settings, with the hole and without. There the hole's atom is a species of its own, and the others may have softer PAW files.", "The reference was calculated at its measured structure.", "The remaining notes are on the crystal's structure and ground state.", "A real form can lie above another if it is made at high pressure or temperature. DFT can also misrank two forms, as r²SCAN puts rutile above anatase, and hcp Co above bcc.", "The gap in r²SCAN is typically 20 to 30% too narrow, by our tests."], "structure": {"cell": {"a": 5.089}, "sites": [["Zr", "4a", 0, 0, 0], ["O", "8c", 0.25, 0.25, 0.25]], "relaxed_in": "r²SCAN", "starting_structure": "a measured one from the Crystallography Open Database"}, "values": {"binding_energy_from_the_valence_band_top_eV": 528.01, "binding_energy_shift_eV": -1.99, "initial_state_part_eV": -3.42, "screening_part_eV": 1.42, "counted_from": "the valence band's top", "reference_counted_from": "the Fermi level"}, "ground_state": {"method": "r²SCAN", "program": "our DFT code", "energy_above_hull_meV_per_atom": 56, "magnetic_order": "none"}, "notes_on_the_results": {"notes": ["The remaining notes are on the crystal's structure and ground state.", "The crystal lies 56 meV per atom above another structure of this formula, a measured one (COD 2300296) in space group P2_1/c."]}, "run_times": {"this_property": ["Our DFT code, r²SCAN DFPT permittivity and Born charges with their ground state (3 atoms, 7×7×7 k-mesh, further k-points of its own for the field's response): 7 s on 4 vCPUs (AMD EPYC).", "pydefect, image-charge correction: 2 s on 4 vCPUs (Intel Xeon).", "Its runs, timed or not, include those on its reference."]}}